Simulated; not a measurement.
{"formula": "Fe7Al3H2", "space_group": "Cmmm", "property": "relaxed structure and formation energy", "method": {"name": "r²SCAN", "program": "dft", "known_error": "On magnetic metals in our tests, it missed measured formation enthalpies by 0.08 eV per atom and volumes by 2% on average. Its competing phases and elements may have used any of our builds. Put on one zero, their energies agreed within 0.13 meV per atom in nine of ten, but about one magnetic run in fifty ended in another state."}, "notes": ["A learned potential took the relaxation's first steps, and DFT finished it. No distortion of lower symmetry was looked for, except any that an order of spins or orbitals brings, so the crystal may be unstable against one.", "The hull is built from a list of measured and predicted phases of these elements, in the same method. Most of those were relaxed by a learned potential and then loosely by DFT, which in a few left the potential's cell as it was.", "In our tests the cohesive energies of 22 transition metals missed by 0.4 eV per atom on average, and a compound carries its elements' errors in proportion.", "The states at the Fermi level are averaged over about 0.1 eV.", "A label such as Fe1 counts that element's sites, in the structure's order.", "The formation energy is relative to ferromagnetic bcc Fe, fcc Al and H₂ molecules.", "Our list of phases has no other structure of this formula, so none was compared.", "r²SCAN can give a metal moments that are too large, or that the real one lacks, and can choose the wrong order."], "structure": {"cell": {"a": 3.68, "b": 18.623, "c": 3.717}, "sites": [["Fe", "2a", 0, 0, 0], ["Fe", "4i", 0, 0.2023, 0], ["Fe", "4i", 0, 0.4006, 0], ["Fe", "4j", 0, 0.0991, 0.5], ["Al", "2c", 0.5, 0, 0.5], ["Al", "4j", 0, 0.3026, 0.5], ["H", "4i", 0, 0.1004, 0]], "relaxed_in": "r²SCAN", "before_relaxation": {"source": "a calculated one, made by putting other elements into a structure from the Materials Project or the Crystallography Open Database and relaxing it with the learned potential PET-OMat", "space_group": "Cmmm", "cell": {"a": 3.697, "b": 18.482, "c": 3.648}, "sites": [["Fe", "2a", 0, 0, 0], ["Fe", "4i", 0, 0.2027, 0], ["Fe", "4i", 0, 0.4007, 0], ["Fe", "4j", 0, 0.0991, 0.5], ["Al", "2c", 0.5, 0, 0.5], ["Al", "4j", 0, 0.3034, 0.5], ["H", "4i", 0, 0.1013, 0]]}}, "values": {"formation_energy_eV_per_atom": -0.133, "energy_above_hull_meV_per_atom": 43, "cohesive_energy_eV_per_atom": 4.14, "band_gap_eV": 0.0, "states_at_fermi_level_per_eV_per_atom": 0.46, "unenhanced_sommerfeld_coefficient_mJ_per_K2_per_mol_of_atoms": 1.09, "density_g_per_cm3": 6.18, "volume_Å3_per_atom": 10.61, "magnetic_order": "ferromagnetic", "kind_of_order_is_decided_in_this_method": true, "net_moment_μB_per_formula_unit": 17.08, "dimensions_of_bonding": 3, "is_polar": false, "nearest_neighbours_Å": {"Fe–H": 1.84, "Fe–Al": 2.59}, "neighbours": {"Fe1, Fe3 and Fe4": "2 H at 1.84 to 1.87 Å (179 to 180° apart), 8 Fe at 2.61 to 2.67 Å and 4 Al at 2.59 to 2.62 Å", "Fe2": "1 H at 1.90 Å, 6 Fe (2 at 2.56, 2 at 2.66 and 2 at 2.67 Å) and 6 Al (4 at 2.62 and 2 at 2.64 Å)", "Al1": "12 Fe (4 at 2.61 and 8 at 2.62 Å) [cuboctahedron]", "Al2": "10 Fe at 2.59 to 2.64 Å and 2 Al at 2.69 Å [cuboctahedron]", "H": "6 Fe at 1.84 to 1.90 Å [HFe₆ octahedron]"}, "lowest_mixture_of_other_formulas": [{"formula": "Fe2Al", "space_group": "P-3m1", "share_of_atoms": 0.5, "formation_energy_eV_per_atom": -0.227, "structure_is_from": "Alexandria"}, {"formula": "Fe3Al", "space_group": "R-3m", "share_of_atoms": 0.333, "formation_energy_eV_per_atom": -0.188, "structure_is_from": "our own calculations"}, {"formula": "H2", "share_of_atoms": 0.167}], "energy_above_that_mixture_meV_per_atom": 43}, "run_times": {"relaxation_and_ground_state": ["r²SCAN single point, 17 runs: from 9 s to 24 s (both of those: 12 atoms, 240 k-points, spin-polarised, light settings) on 4 vCPUs, summing to 4.3 min.", "r²SCAN single point, 30 runs (spin-polarised): from 5 s (24 atoms, 120 k-points, light settings) to 52 s (48 atoms, 120 k-points, light settings) on 16 vCPUs, summing to 8.6 min.", "r²SCAN relaxation, 6 runs (spin-polarised): from 26 s (12 atoms, 280 k-points, 7 steps) to 1.7 min (48 atoms, 84 k-points, 7 steps) on 16 vCPUs, summing to 5.5 min.", "r²SCAN single point with band energies (12 atoms, 720 k-points, bands at 288 k-points, spin-polarised): 93 s on 16 vCPUs (Intel Xeon).", "Together these used 4.5 vCPU-hours."]}}